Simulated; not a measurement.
{"material": "amorphous Hf₅₈Si₂₅Nb₁₇ oxide", "family": "amorphous high-κ oxides", "design": {"base": "Hf", "second": "Nb", "second_percent": 17, "third": "Si", "third_percent": 25, "fourth": null, "fourth_percent": 0, "nitrogen": 0}, "nominal_atomic_percent": {"Hf": 18.8, "Nb": 5.51, "O": 67.59, "Si": 8.1}, "method": "One cell of this glass, which learned potentials quenched from the melt and DFT then relaxed. One cell's values scatter about the glass's. Springs kept the hot anions from pairing. So fast a quench leaves more disorder than a real glass has, and the composition may really crystallise or unmix. VASP then calculated the cells in r²SCAN+rVV10 at one k-point, without spin. A cell counts as relaxed if no force is over 0.15 eV/Å. A learned potential proposes how the ions follow a strain or a field, and directions in which it slides are pinned. That can leave one cell's modulus a fifth too high. The moduli are Voigt's averages, an upper bound. Neighbours are counted within 1.32 times the cation's usual distance to its three nearest anions, and their means are over the cations. The mean bond length averages each kind of bond's median. The formation energy is from the elements' crystals and molecules, whose runs had their own cutoff and k-meshes, with no correction. The electrons' responses are plain r²SCAN's. The spectrum is of independent electrons on a finer mesh, with the empty bands raised by HSE06's shift. Tauc's line is fitted where α is 30,000 to 200,000 per cm, and no gap is given where it ends well below the cells' lowest transitions. The index is at 633 nm, from ε∞ in a finite field, with that spectrum's dispersion.", "check_against_measurements": {"summary": "Against measurements on dense films and bulk glasses of oxides and oxynitrides, this method's mean error, and its root-mean-square error in a change, were: density 1% low and 5% (45 cases); Young's modulus 18% low and 21% (29 cases); index 1% high and 3% (34 cases); dielectric constant κ 3% low and 37% (76 cases); Tauc gap 13% low and 23% (31 cases, and 1 with no value). Over amorphous materials of all sorts, they were 1% high and 2% for 50 bond lengths, and 1% high and 13% for 53 coordination numbers. No formation energy or thermal conductivity was compared.", "properties": {"density": {"bar": "met", "least_change_taken_as_resolved": "12%"}, "Young's modulus": {"bar": "missed, with an error in a change of 21% (23% among films), against a bar of 11% and 64% for predicting no change", "least_change_taken_as_resolved": "26%"}, "refractive index": {"bar": "missed, with an error in a change of 4.1% among films, against a bar of 3.5% and 19% for predicting no change", "least_change_taken_as_resolved": "7%"}, "dielectric constant κ": {"bar": "missed, with an error in a change of 37% (45% among films), against a bar of 15% and 90% for predicting no change", "least_change_taken_as_resolved": "57%"}, "Tauc gap": {"bar": "missed, with an error in a change of 23%, against a bar of 9% and 39% for predicting no change", "least_change_taken_as_resolved": "26%"}, "mean bond length": {"bar": "missed, with an error in a change of 2.7% among films, against a bar of 2% and 22% for predicting no change", "least_change_taken_as_resolved": "4%"}, "mean coordination number": {"bar": "missed, with an error in a change of 13% (15% among films), against a bar of 10% and 69% for predicting no change", "least_change_taken_as_resolved": "17%"}}}, "atoms_in_the_cell": {"Hf": 19, "Nb": 6, "O": 69, "Si": 8}, "density_g_per_cm3": 6.464, "youngs_modulus_gpa": 95.948, "mean_coordination": 5.485, "mean_bond_length_angstrom": 1.978, "formation_energy_ev_per_atom": -3.337, "static_dielectric_constant": 13.49, "refractive_index": 1.939, "tauc_gap_ev": 4.926, "bulk_modulus_gpa": 74.844, "shear_modulus_gpa": 37.295, "electronic_dielectric_constant": 3.647, "hse06_gap_between_levels_at_gamma_ev": 4.738, "failures": [], "structure_from_the_learned_potential": {"cubic_cell_side_angstrom": 11.105, "positions_angstrom": {"Hf": [[7.316, 6.598, 8.06], [10.851, 0.481, 6.104], [3.444, 0.166, 6.284], [1.807, 9.792, 3.895], [6.477, 2.274, 5.613], [9.102, 9.448, 0.96], [9.485, 3.978, 6.588], [4.161, 1.675, 3.45], [1.656, 6.854, 6.117], [5.945, 4.598, 2.435], [1.15, 0.505, 0.224], [6.578, 7.04, 4.173], [1.4, 3.712, 5.484], [9.087, 3.905, 3.341], [0.406, 5.331, 8.875], [9.157, 6.361, 0.442], [9.993, 8.487, 8.621], [4.538, 2.477, 0.107], [0.374, 6.645, 2.921]], "Nb": [[7.501, 10.174, 4.406], [8.188, 10.865, 7.389], [8.027, 1.836, 0.727], [4.68, 5.377, 6.047], [1.594, 3.545, 2.349], [2.569, 2.433, 8.811]], "O": [[9.833, 5.281, 2.092], [2.314, 2.322, 6.943], [1.327, 8.302, 2.666], [10.244, 10.033, 7.326], [0.587, 7.247, 8.063], [1.473, 5.665, 4.447], [4.532, 1.62, 5.519], [0.115, 3.613, 3.661], [2.319, 8.408, 5.173], [5.577, 3.873, 6.496], [0.586, 1.576, 9.48], [5.699, 6.791, 2.294], [8.32, 3.057, 5.134], [0.817, 2.347, 1.245], [1.643, 10.176, 10.068], [5.08, 4.474, 0.438], [8.986, 10.237, 3.033], [3.442, 10.938, 4.079], [5.926, 8.045, 8.2], [1.549, 10.765, 5.904], [7.41, 8.318, 0.913], [6.303, 6.555, 6.106], [9.471, 5.402, 5.046], [3.538, 3.058, 1.877], [0.152, 0.15, 3.939], [6.08, 5.393, 9.124], [1.48, 5.296, 1.801], [7.303, 9.647, 6.209], [2.514, 10.696, 1.557], [6.894, 1.142, 7.209], [6.247, 8.985, 3.76], [8.172, 9.761, 8.805], [3.163, 0.335, 8.339], [5.625, 3.041, 3.679], [9.363, 2.078, 10.526], [9.369, 1.798, 2.6], [6.494, 2.111, 10.892], [3.408, 8.788, 8.74], [4.839, 9.165, 1.501], [8.424, 7.789, 4.446], [9.946, 7.746, 1.704], [8.067, 4.817, 7.49], [7.454, 5.307, 3.487], [8.683, 7.051, 9.518], [10.671, 10.951, 1.387], [10.959, 7.522, 4.992], [4.799, 0.814, 1.588], [4.849, 5.527, 4.213], [10.748, 5.752, 10.595], [2.835, 4.942, 6.367], [7.89, 0.04, 0.856], [0.26, 5.005, 6.776], [10.152, 9.176, 10.452], [2.75, 1.657, 10.719], [4.304, 2.858, 9.212], [6.573, 0.634, 4.222], [2.471, 2.71, 4.044], [1.939, 4.168, 9.21], [10.968, 2.476, 6.019], [9.076, 7.351, 6.955], [4.231, 10.55, 10.553], [7.569, 3.317, 1.959], [7.325, 5.481, 0.442], [4.531, 9.683, 6.591], [10.257, 3.681, 8.633], [9.0, 0.206, 5.438], [3.789, 7.072, 6.902], [9.536, 1.337, 7.897], [5.299, 7.101, 10.935]], "Si": [[4.085, 10.521, 1.069], [9.477, 7.024, 5.411], [3.106, 10.201, 9.42], [5.828, 7.932, 1.119], [10.08, 0.365, 2.841], [10.208, 2.141, 9.137], [5.933, 5.613, 10.676], [4.506, 8.401, 7.591]]}}, "structure_relaxed_by_dft": {"cubic_cell_side_angstrom": 11.068, "positions_angstrom": {"Hf": [[7.308, 6.569, 8.03], [10.806, 0.477, 6.094], [3.41, 0.182, 6.258], [1.801, 9.762, 3.87], [6.463, 2.268, 5.616], [9.068, 9.421, 0.969], [9.468, 3.97, 6.555], [4.164, 1.684, 3.452], [1.669, 6.834, 6.089], [5.88, 4.576, 2.417], [1.137, 0.492, 0.227], [6.535, 7.006, 4.158], [1.4, 3.702, 5.468], [9.035, 3.899, 3.317], [0.426, 5.318, 8.844], [9.105, 6.349, 0.436], [9.992, 8.459, 8.611], [4.527, 2.459, 0.094], [0.376, 6.625, 2.889]], "Nb": [[7.462, 10.122, 4.402], [8.147, 10.815, 7.39], [7.991, 1.836, 0.713], [4.677, 5.353, 6.066], [1.591, 3.546, 2.348], [2.563, 2.405, 8.778]], "O": [[9.797, 5.25, 2.055], [2.303, 2.278, 6.898], [1.307, 8.291, 2.629], [10.214, 9.994, 7.322], [0.614, 7.235, 8.031], [1.493, 5.642, 4.414], [4.525, 1.627, 5.511], [0.11, 3.617, 3.653], [2.348, 8.365, 5.115], [5.569, 3.846, 6.518], [0.601, 1.551, 9.424], [5.647, 6.75, 2.283], [8.295, 3.051, 5.115], [0.828, 2.334, 1.244], [1.637, 10.127, 10.04], [5.038, 4.459, 0.412], [8.948, 10.201, 3.035], [3.424, 10.922, 4.075], [5.938, 8.04, 8.17], [1.526, 10.691, 5.887], [7.383, 8.263, 0.914], [6.308, 6.518, 6.094], [9.422, 5.397, 5.018], [3.566, 3.078, 1.89], [0.147, 0.165, 3.933], [5.994, 5.39, 9.044], [1.486, 5.288, 1.768], [7.275, 9.593, 6.212], [2.507, 10.67, 1.56], [6.867, 1.134, 7.219], [6.189, 8.948, 3.758], [8.161, 9.732, 8.825], [3.143, 0.328, 8.313], [5.631, 3.035, 3.696], [9.358, 2.066, 10.499], [9.325, 1.805, 2.595], [6.477, 2.094, 10.814], [3.42, 8.751, 8.719], [4.823, 9.134, 1.507], [8.381, 7.777, 4.428], [9.898, 7.721, 1.72], [8.056, 4.78, 7.506], [7.416, 5.296, 3.445], [8.65, 7.046, 9.488], [10.625, 10.92, 1.388], [10.934, 7.504, 4.956], [4.797, 0.82, 1.589], [4.82, 5.499, 4.224], [10.703, 5.744, 10.543], [2.828, 4.926, 6.367], [7.847, 0.04, 0.871], [0.252, 5.018, 6.736], [10.158, 9.133, 10.448], [2.737, 1.652, 10.695], [4.306, 2.817, 9.163], [6.541, 0.623, 4.214], [2.462, 2.705, 4.035], [1.949, 4.144, 9.174], [10.927, 2.475, 6.0], [9.061, 7.337, 6.935], [4.226, 10.528, 10.521], [7.512, 3.308, 1.934], [7.283, 5.458, 0.393], [4.516, 9.672, 6.567], [10.259, 3.668, 8.592], [8.958, 0.185, 5.429], [3.795, 7.059, 6.868], [9.507, 1.333, 7.861], [5.253, 7.081, 10.885]], "Si": [[4.08, 10.493, 1.073], [9.448, 7.018, 5.385], [3.1, 10.159, 9.393], [5.793, 7.894, 1.111], [10.034, 0.373, 2.841], [10.185, 2.133, 9.1], [5.882, 5.594, 10.605], [4.513, 8.387, 7.562]]}}, "run_times": ["melt and quench on the learned potential PET-MAD-S 1.6 (with VASP's single points, to correct its pressure), 6 runs (98 to 102 atoms): 5,593 to 6,906 s each on 4 vCPUs (AMD EPYC, Intel Xeon).", "r²SCAN+rVV10 relaxation in VASP, 6 runs (98 to 102 atoms): 320 to 1,515 s each on 16 vCPUs (AMD EPYC, Intel Xeon).", "r²SCAN response to a field in VASP, 4 runs (98 to 102 atoms): 1,713 to 2,559 s each on 16 vCPUs (AMD EPYC).", "r²SCAN+rVV10 force constants in VASP, 4 runs (98 to 102 atoms): 525 to 975 s each on 16 vCPUs (AMD EPYC, Intel Xeon).", "r²SCAN+rVV10 elastic constants in VASP, 6 runs (98 to 102 atoms): 859 to 1,574 s each on 16 vCPUs (AMD EPYC, Intel Xeon).", "HSE06 levels in VASP, 4 runs (98 to 102 atoms): 191 to 259 s each on 16 vCPUs (AMD EPYC).", "r²SCAN optical spectrum in VASP, 4 runs (98 to 102 atoms): 487 to 907 s each on 16 vCPUs (AMD EPYC, Intel Xeon)."]}